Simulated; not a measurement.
{"formula": "AgBi2CuO2S2", "space_group": "P-4m2", "property": "elastic stiffness", "method": {"name": "r²SCAN, from the stresses under small strains with the atoms relaxed, at 0 K", "program": "dft", "known_error": "In our tests of r²SCAN on semiconductors and insulators without moments, the bulk modulus was typically 6% from the measured one (167 crystals), and the shear modulus 4%, mostly too high (57)."}, "notes": ["The values leave out spin–orbit coupling.", "The remaining notes are on the crystal's structure and ground state.", "r²SCAN binds monovalent Cu in oxides too weakly against divalent Cu and the metal, by about 0.1 eV for each Cu atom in our test against measurement. So it makes Cu₂O unstable against CuO and Cu, though the real one is stable.", "The ground state's two gaps alone don't show whether spin–orbit coupling has inverted the bands.", "r²SCAN puts Cu's and Ag's filled d levels too high, so such a compound's gap is typically 0.6 to 1.1 eV too narrow, and can close.", "With spin–orbit coupling a gap in r²SCAN is usually too narrow, unless the bands are inverted, so it needn't be nearer the real one than the gap without."], "caution": "Some of these results are doubtful; see the notes after them.", "values": {"bulk_modulus_GPa": null, "shear_modulus_GPa": null, "young_modulus_GPa": null, "poisson_ratio": null, "elastically_stable": null, "elastic_constants_GPa": null, "density_g_per_cm3": 8.37}, "structure": {"cell": {"a": 3.895, "c": 8.968}, "sites": [["Ag", "1a", 0, 0, 0], ["Bi", "2g", 0, 0.5, 0.3595], ["Cu", "1b", 0.5, 0.5, 0], ["O", "1c", 0.5, 0.5, 0.5], ["O", "1d", 0, 0, 0.5], ["S", "2g", 0, 0.5, 0.8153]], "relaxed_in": "r²SCAN", "starting_structure": "a calculated one from the Open Quantum Materials Database"}, "ground_state": {"method": "r²SCAN", "program": "dft", "energy_above_hull_meV_per_atom": 38, "magnetic_order": "none"}, "notes_on_the_results": {"notes": ["A strain of about 1% moves atoms by up to 0.47 Å, and that cell ends about 21 meV per atom below the relaxed crystal. So the crystal is unstable, or only a small barrier keeps it from a lower structure, and there are no reliable elastic constants. Atoms of the site Cu move furthest, one of them roughly along [20−1], under the strain ε₂ = +1%, ε₅ = −1.5% (x along a and y in the plane of a and b).", "A linear fit to the stresses all the same gives, in GPa, C₁₁ = 161, C₁₂ = 70.6, C₁₃ = 63.0, C₃₃ = 113, C₄₄ = −138, C₆₆ = 51.9 (atoms relaxed under strains of about 1%, x along a and y in the plane of a and b). By those the crystal would be mechanically unstable, but such a fit can't show that it is. These numbers may be far off, and don't count as results.", "That fit includes the lower structure's stress, so its numbers aren't this crystal's."]}, "run_times": {"this_property": ["r²SCAN relaxation in a fixed cell for the elastic constants, 4 runs (8 atoms, 384 k-points): from 19 s (3 steps) to 64 s (9 steps) on 16 vCPUs (AMD EPYC), summing to 2.5 min."]}}